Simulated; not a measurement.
{"formula": "Ti3Fe8Si", "space_group": "R3m", "property": "magnetocrystalline anisotropy and orbital moments", "method": {"name": "r²SCAN with spin–orbit coupling, in the projected form, by second variation, summed by tetrahedra, without the spins' canting", "program": "dft", "known_error": "On 20 ferromagnetic metals in our tests, given their measured structures and orders, it had the measured easy direction for 16 and the anisotropy constant within a factor of two for 10, but another order can reverse its sign. r²SCAN has no unique form for spins that can tilt. On 60 random magnets with small cells, in the DFT code but with smearing, older PAW data and coarser k-meshes, the spin–orbit part in its multicollinear form, which we trust less, differed from the projected form's by a median of 21%, and had the other sign for 6."}, "notes": ["The anisotropy is for 0 K, and includes the dipolar energy. We haven't tested the orbital moments against measurements.", "An element's sites are numbered as they come in the structure.", "The remaining notes are on the crystal's structure and ground state.", "r²SCAN puts the magnetic metals Cr, Fe and Co too low in energy beside many of their compounds, so one that has been made can seem unstable, most of all where that element is among its competing phases.", "r²SCAN can give a metal moments that are too large, or that the real one lacks, and can choose the wrong order."], "values": {"anisotropy_constant_MJ_per_m3": -0.074, "anisotropy_energy_meV_per_magnetic_atom": -0.009, "easy_plane_at_right_angles_to": "c", "direction_is_clear_of_the_k_point_error": true, "field_that_turns_it_out_of_the_plane_T": 0.17, "spin_magnetisation_T": 1.13, "orbital_moments_μB": {"spins along c": {"Ti1": -0.019, "Ti2": -0.016, "Ti3": -0.016, "Fe1": 0.037, "Fe2": 0.033, "Fe3": 0.042, "Fe4": 0.042, "Si": -0.003}, "spins along a": {"Ti1": -0.022, "Ti2": -0.017, "Ti3": -0.016, "Fe1": 0.043, "Fe2": 0.041, "Fe3": 0.039, "Fe4": 0.04, "Si": -0.003}}}, "structure": {"cell": {"a": 4.789, "c": 23.46}, "sites": [["Ti", "3a", 0, 0, 0], ["Ti", "3a", 0, 0, 0.1277], ["Ti", "3a", 0, 0, 0.506], ["Fe", "3a", 0, 0, 0.3145], ["Fe", "3a", 0, 0, 0.8147], ["Fe", "9b", 0.1672, 0.8328, 0.3975], ["Fe", "9b", 0.1669, 0.8331, 0.8986], ["Si", "3a", 0, 0, 0.6285]], "relaxed_in": "r²SCAN", "starting_structure": "a guess, made by putting other elements into a known structure and scaling its cell"}, "ground_state": {"method": "r²SCAN", "program": "dft", "energy_above_hull_meV_per_atom": 126, "magnetic_order": "ferrimagnetic"}, "notes_on_the_results": {"notes": ["Spin–orbit coupling is added to the collinear state by second variation. In r²SCAN the spin moments within atomic spheres are Ti1 −1.08, Ti2 −1.08, Ti3 −0.96, Fe1 2.44, Fe2 2.52, Fe3 2.50, Fe4 2.48 μB. The magnetic atoms are taken to be those of Fe1, Fe2, Fe3 and Fe4.", "The spins lie in the plane at right angles to c. Along c they cost 0.0090 meV per magnetic atom more, so K = −0.074 MJ/m³, to within about 0.024 from the k-points and how they are summed.", "In meV per magnetic atom, the energy along a less that along c is made of −0.0111 from spin–orbit coupling in second variation with smearing, +0.0023 from removing the smearing and −0.0002 from the dipolar fields between the atoms (without a sample's shape). Half the change in each element's spin–orbit energy is Ti +0.0004, Fe −0.0112, Si +0.0001. That splits what two elements cause together equally between them, and would add up to the first part if second order were exact.", "Orbital moments are means over a site's atoms, projected on orthogonalised (Löwdin) atomic orbitals, in second variation, and positive where parallel to the atom's spin.", "As a magnet it has no easy axis, and so no magnetic hardness.", "The dipolar part is summed over the spin density of the run without spin–orbit coupling. It leaves out each atom's field on itself, taking an atom to be all the points that lie nearest to it. With touching spheres as the atoms, it would be +0.0000 meV per magnetic atom, in place of −0.0002.", "In its projected form, r²SCAN sees the spin density only along the direction that is being tested, so a tilt of the spins away from that direction has no exchange field. Symmetry lets the spins cant when they lie along some of these directions. The projected form leaves out the energy of that canting, which can exceed the whole anisotropy, and reverse its sign.", "The finest k-mesh has 2,048 points. The directions' energies are summed on it by tetrahedra, which have no smearing but converge more slowly with the k-mesh. The density, the spin and orbital moments and the elements' shares have a Gaussian smearing of 0.1 eV. The PAW data and the cutoff, of 561 eV, are the defaults of the DFT code."]}, "run_times": {"this_property": ["r²SCAN single point (12 atoms, 256 k-points, spin-polarised): 47 s on 4 vCPUs (Intel Xeon).", "NumPy and SciPy, dipolar sum over the spin density: 9 s on 4 vCPUs (Intel Xeon).", "r²SCAN single point with force-theorem magnetic anisotropy, continued from the converged state (12 atoms, 256 k-points, 2,048-point k-mesh for the non-self-consistent bands, spin-polarised): 7.9 min on 4 vCPUs (Intel Xeon).", "Together these used 35 vCPU-minutes."]}}